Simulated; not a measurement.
{"formula": "CsNaV2O6", "space_group": "C2/c", "property": "effective masses", "method": {"name": "r²SCAN without spin–orbit coupling or phonons, as the bare bands' conductivity masses, averaged over each edge's carriers at 300 K", "program": "The DFT code and BoltzTraP2 26.3.1"}, "notes": ["A carrier's mass is the harmonic mean over directions.", "The distance to the next band is the least at one k-point, among the states within 0.1 eV of the edge.", "Coordinates of k are in the reciprocal axes of the conventional cell.", "The remaining notes are on the crystal's structure and ground state.", "In a chromate or an alkali metal's vanadate, the gap in r²SCAN can be too wide, as four were by 15 to 23% in our tests."], "caution": "Some of these results are doubtful; see the notes after them.", "structure": {"cell": {"a": 10.476, "b": 12.505, "c": 5.852, "beta": 103.45}, "sites": [["Cs", "4e", 0, 0.1115, 0.25], ["Na", "4e", 0, 0.7489, 0.25], ["V", "8f", 0.1946, 0.4247, 0.1747], ["O", "8f", 0.1072, 0.3166, 0.0979], ["O", "8f", 0.148, 0.1075, 0.7684], ["O", "8f", 0.1619, 0.4808, 0.4388]], "relaxed_in": "r²SCAN", "starting_structure": "a calculated one from the Alexandria database"}, "values": {"electron_mass_mₑ": 4.2, "electron_masses_by_direction_mₑ": {"at 2° from c": 1.7, "along b": 10, "at 2° from the normal to the bc plane": 42}, "electron_density_of_states_mass_mₑ": 5.6, "effective_density_of_conduction_states_at_300_K_per_cm3": 3.3e+20, "conduction_bottom_at": "zone-boundary point k = (0, 1, 0)", "distance_to_the_next_conduction_band_eV": 0.01, "hole_mass_mₑ": 14, "hole_masses_by_direction_mₑ": {"along b": 8.1, "at 10° from a": 19, "at 10° from the normal to the ab plane": 29}, "hole_density_of_states_mass_mₑ": 13, "effective_density_of_valence_states_at_300_K_per_cm3": 1.2e+21, "valence_top_at": "near k = (0.01, 1, −0.27)", "distance_to_the_next_valence_band_eV": 0.0}, "ground_state": {"method": "r²SCAN", "program": "dft", "energy_above_hull_meV_per_atom": 56, "magnetic_order": "none"}, "notes_on_the_results": {"on_the_method": {"known_error": "We have no test on bands as narrow as its electrons' and holes', whose masses depend strongly on the functional, and whose real carriers often hop as small polarons."}}, "run_times": {"this_property": ["r²SCAN single point with band energies, 5 runs (20 atoms, 30 k-points): from 9 s (bands at 48 k-points) to 37 s (bands at 320 k-points) on 16 vCPUs (Intel Xeon), summing to 1.8 min.", "r²SCAN single point with band energies (20 atoms, 30 k-points, bands at 1 k-point): 15 s on 4 vCPUs (Intel Xeon).", "BoltzTraP2, band interpolation and Boltzmann transport (20 atoms, 9 bands, 417 irreducible k-points): 5 s on 4 vCPUs (AMD EPYC).", "Together these used 31 vCPU-minutes."]}}